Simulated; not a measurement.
{"formula": "BaLaCuO3", "space_group": "Cmcm", "property": "refractive index and optical absorption", "method": {"name": "r²SCAN by independent particles, moved to HSE06's gap, without excitons, local fields, phonons or spin–orbit coupling", "program": "dft", "known_error": "In our tests on 54 crystals with direct gaps over 1.2 eV, it missed the refractive index measured below the gap by 3% on average, while Abbe numbers were about a quarter too high, and absorption near the edge was often only half the measured."}, "notes": ["r²SCAN misplaces the f levels of La, so the transitions from or to them are unreliable.", "The onsets share the error of HSE06's gap. In our tests on 80 compounds of Cu or Ag, HSE06 missed the measured gap by 0.35 eV on average, and was usually too narrow.", "Coordinates of k are in the reciprocal axes of the conventional cell.", "The remaining notes are on the crystal's structure and ground state.", "r²SCAN binds monovalent Cu in oxides too weakly against divalent Cu and the metal, by about 0.1 eV for each Cu atom in our test against measurement. So it makes Cu₂O unstable against CuO and Cu, though the real one is stable.", "r²SCAN puts Cu's and Ag's filled d levels too high, so such a compound's gap is typically 0.8 to 1.5 eV too narrow, and can close."], "values": {"refractive_index_at_long_wavelengths": 1.99, "electronic_permittivity": 3.97, "refractive_index_at_589_nm": 2.05, "refractive_index_at_589_nm_by_polarisation": {"along a": 2.11, "along b": 2.01, "along c": 2.03}, "birefringence_at_long_wavelengths": 0.076, "birefringence_at_589_nm": 0.094, "abbe_number": 24, "onset_of_direct_absorption_at_1_per_μm_eV": 3.96, "onset_above_band_gap_eV": 0.18, "onset_of_direct_absorption_at_10_per_μm_eV": 4.47, "direct_absorption_at_589_nm_per_μm": 0, "efficiency_of_an_ideal_solar_cell_0.5_μm_thick_by_direct_absorption_percent": 0.1}, "structure": {"cell": {"a": 3.969, "b": 13.533, "c": 8.491}, "sites": [["Ba", "4c", 0, 0.3051, 0.25], ["La", "4a", 0, 0, 0], ["Cu", "4c", 0, 0.6123, 0.25], ["O", "4c", 0, 0.9215, 0.25], ["O", "8f", 0, 0.3862, 0.5395]], "relaxed_in": "r²SCAN", "starting_structure": "a calculated one from the Alexandria database"}, "ground_state": {"method": "r²SCAN", "program": "dft", "energy_above_hull_meV_per_atom": 41, "magnetic_order": "none"}, "notes_on_the_results": {"notes": ["Every transition is moved up by 1.20 eV, which makes the least direct gap 3.87 eV, as in HSE06. The band gap in HSE06 is 3.78 eV, and without phonons nothing is absorbed between the two.", "The transition across r²SCAN's least direct gap, at the zone-boundary point k = (0.5, 0.5, 0), is weak: its Kane energy 2|p|²/m is 0.02 eV, as a mean over polarisations (0.00 along a, 0.00 along b and 0.06 along c). The first transition at that point whose mean Kane energy is 1 eV or more lies 0.60 eV higher.", "Some polarisation reaches 1 per μm at 3.91 eV, and at 4.44 eV all of them do, a spread of 0.53 eV. By axis, it is first reached at 4.40 eV along a, 4.44 eV along b and 3.91 eV along c.", "Up to 11 eV, the mean ε₂, smoothed, has peaks of 4.2 at 6.2 eV and 4.8 at 8.4 eV."]}, "run_times": {"this_property": ["HSE06 single point with band energies (12 atoms, 48 k-points, bands at 2 k-points): 30 s on 16 vCPUs (AMD EPYC).", "r²SCAN single point with independent-particle optics, 2 runs (12 atoms, 80 k-points): 25 s (1 k-point for the optics, 56 empty bands) and 8.0 min (79 empty bands) on 4 vCPUs (AMD EPYC).", "Together these used 41 vCPU-minutes."]}}